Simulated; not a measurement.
{"formula": "Nb2Co2InSb", "space_group": "I-42d", "property": "phonon spectrum", "method": {"name": "harmonic phonons by finite displacements in r²SCAN", "program": "The DFT code for the forces and phonopy 4.13 for the interpolation, with our own scripts for the force constants and sums", "known_error": "In our tests of r²SCAN on insulators without moments, the highest optical frequency at Γ, without any longitudinal shift, was typically 1.3% from the measured one (91 crystals) and the entropy at 298 K 1.2% (62), with nine in ten within about 6 and 4%, but one soft polar mode was 30% too low."}, "notes": ["The force constants are from frozen waves at 4 distinct wavevectors, on a superlattice that is at least 11 Å across.", "The LO–TO splitting is from Born charges and ε∞ found by perturbation theory with r²SCAN.", "The optical frequencies at Γ are without the shift of the longitudinal modes.", "The sums over the modes are given whether or not the crystal survives to each temperature, and leave out anharmonicity and thermal expansion.", "An instability between the calculated wavevectors could be missed, as could a weak one to a uniform strain.", "The Debye temperature is that of a Debye spectrum with the same mean frequency, and can lie far from the usual one, which rests on the sound waves.", "The dispersion's lines are in the reciprocal axes of the conventional cell, and run from Γ up to the wave that doubles the primitive cell. A point with * is interpolated, which is least sure for the lowest branches, and can make a real mode imaginary. At ζ = 0 the longitudinal modes have their shift for that direction.", "Wavevectors q are in the reciprocal axes of the conventional cell.", "The values leave out spin–orbit coupling.", "The remaining notes are on the crystal's structure and ground state.", "In an intermetallic compound, boride, carbide or silicide of a transition metal, the gap in r²SCAN can be too wide as well as too narrow."], "structure": {"cell": {"a": 5.924, "c": 11.856}, "sites": [["Nb", "8c", 0, 0, 0.2473], ["Co", "8d", 0.2622, 0.25, 0.125], ["In", "4a", 0, 0, 0], ["Sb", "4b", 0, 0, 0.5]], "relaxed_in": "r²SCAN", "starting_structure": "a calculated one from the Open Quantum Materials Database"}, "values": {"has_imaginary_modes": false, "highest_frequency_cm-1": 313, "optical_frequencies_at_gamma_cm-1": [94, 94, 97, 97, 104, 112, 112, 152, 155, 189, 189, 199, 199, 207, 207, 208, 213, 213, 236, 236, 241, 241, 245, 247, 247, 253, 253, 254, 260, 260, 271, 271, 284], "highest_longitudinal_frequency_at_gamma_cm-1": 313, "frequencies_at_zone_boundary_cm-1": {"q = (0, 0, 1)": [70, 70, 70, 70, 98, 98, 99, 99, 104, 104, 155, 155, 169, 169, 208, 208, 211, 211, 213, 213, 213, 213, 237, 237, 242, 242, 242, 242, 248, 248, 255, 255, 285, 285, 308, 308], "q = (1/2, 0, 1/2)": [79, 81, 96, 97, 98, 103, 124, 127, 146, 150, 154, 157, 171, 176, 184, 185, 199, 203, 205, 208, 216, 218, 222, 231, 242, 246, 248, 248, 249, 250, 254, 256, 272, 275, 296, 303], "q = (1/2, 1/2, 0)": [95, 95, 128, 128, 131, 131, 132, 132, 161, 161, 171, 171, 177, 177, 179, 179, 181, 181, 190, 190, 209, 209, 224, 224, 244, 244, 245, 245, 250, 250, 253, 253, 281, 281, 284, 284]}, "dispersion_cm-1": {"(ζ, 0, 0)": {"ζ = 0": [0, 0, 0, 94, 94, 97, 97, 104, 112, 113, 152, 155, 189, 189, 199, 199, 207, 208, 208, 213, 213, 236, 237, 241, 241, 245, 247, 251, 253, 253, 254, 260, 271, 271, 284, 313], "ζ = 1/2*": [70, 72, 93, 95, 97, 112, 128, 130, 152, 153, 162, 163, 169, 174, 174, 188, 190, 192, 201, 212, 214, 223, 223, 241, 243, 243, 247, 247, 248, 251, 252, 253, 271, 284, 284, 308], "ζ = 1": [70, 70, 70, 70, 98, 98, 99, 99, 104, 104, 155, 155, 169, 169, 208, 208, 211, 211, 213, 213, 213, 213, 237, 237, 242, 242, 242, 242, 248, 248, 255, 255, 285, 285, 308, 308]}, "(ζ, ζ, 0)": {"ζ = 0": [0, 0, 0, 94, 94, 97, 97, 104, 112, 113, 152, 155, 189, 189, 199, 199, 207, 208, 208, 213, 213, 236, 237, 241, 241, 245, 247, 251, 253, 253, 254, 260, 271, 271, 284, 313], "ζ = 1/4*": [56, 69, 103, 106, 114, 115, 117, 122, 128, 133, 148, 148, 185, 185, 194, 197, 198, 205, 208, 211, 211, 215, 216, 228, 244, 245, 247, 250, 251, 254, 258, 262, 274, 274, 276, 306], "ζ = 1/2": [95, 95, 128, 128, 131, 131, 132, 132, 161, 161, 171, 171, 177, 177, 179, 179, 181, 181, 190, 190, 209, 209, 224, 224, 244, 244, 245, 245, 250, 250, 253, 253, 281, 281, 284, 284]}, "(0, 0, ζ)": {"ζ = 0": [0, 0, 0, 94, 94, 97, 97, 104, 112, 112, 152, 155, 189, 189, 199, 199, 207, 207, 209, 213, 213, 236, 236, 241, 241, 245, 247, 247, 253, 253, 260, 260, 271, 271, 284, 313], "ζ = 1/2*": [39, 39, 84, 90, 90, 96, 96, 109, 109, 120, 122, 128, 196, 203, 203, 209, 209, 209, 210, 214, 214, 216, 235, 236, 236, 237, 244, 244, 250, 250, 258, 258, 278, 280, 297, 312], "ζ = 1": [70, 70, 70, 70, 98, 98, 99, 99, 104, 104, 155, 155, 169, 169, 208, 208, 211, 211, 213, 213, 213, 213, 237, 237, 242, 242, 242, 242, 248, 248, 255, 255, 285, 285, 308, 308]}}, "density_of_states": {"bin_width_cm-1": 20, "percent_of_modes": [0, 0, 1, 2, 6, 10, 8, 6, 3, 11, 16, 4, 22, 4, 5, 2]}, "mean_frequency_cm-1": 193, "mean_frequency_by_element_cm-1": {"Nb": 186, "Co": 233, "In": 156, "Sb": 166}, "debye_temperature_of_the_mean_frequency_K": 371, "widest_gap_cm-1": 9, "branch_groups": [{"branches": 32, "range_cm-1": [0, 262], "kinetic_energy_percent": {"Nb": 36, "Co": 27, "In": 18, "Sb": 18}}, {"branches": 4, "range_cm-1": [271, 313], "kinetic_energy_percent": {"Co": 80, "Nb": 12}}], "zero_point_energy_meV_per_atom": 36.0, "vibrational_free_energy_meV_per_atom": {"50 K": 36, "100 K": 33, "200 K": 18, "298 K": -8, "600 K": -128, "1000 K": -347}, "vibrational_entropy_J_per_K_mol_atoms": {"50 K": 1.9, "100 K": 8.1, "200 K": 20.5, "298 K": 29.3, "600 K": 46.1, "1000 K": 58.6}, "isochoric_heat_capacity_J_per_K_mol_atoms": {"50 K": 4.8, "100 K": 13.8, "200 K": 21.0, "298 K": 23.1, "600 K": 24.5, "1000 K": 24.8}, "isochoric_specific_heat_at_298_K_J_per_g_K": 0.256, "mean_on_site_force_constant_N_per_m": {"Nb": 205, "Co": 200, "In": 185, "Sb": 225}, "rms_displacement_along_one_axis_at_298_K_Å": {"Nb": 0.061, "Co": 0.062, "In": 0.065, "Sb": 0.061}, "rms_displacement_along_one_axis_at_0_K_Å": {"Nb": 0.033, "Co": 0.037, "In": 0.033, "Sb": 0.031}, "rms_displacement_by_axis_at_298_K_Å": {"Nb": {"c": 0.061, "perpendicular to c": 0.061}, "Co": {"c": 0.063, "perpendicular to c": 0.062}, "In": {"c": 0.065, "perpendicular to c": 0.066}, "Sb": {"c": 0.062, "perpendicular to c": 0.061}}}, "ground_state": {"method": "r²SCAN", "program": "dft", "energy_above_hull_meV_per_atom": 0, "magnetic_order": "none"}, "notes_on_the_results": {"notes": ["The zone's boundary is listed only where a wave doubles the cell. The softest mode there has 35% of its kinetic energy on In, 31% on Nb, 18% on Co and 16% on Sb, and moves the atoms mostly perpendicular to c. In moves furthest."]}, "run_times": {"this_property": ["r²SCAN single point (12 atoms, 256 k-points): 34 s on 4 vCPUs (Intel Xeon).", "r²SCAN single point, 45 runs: from 33 s (12 atoms, 256 k-points) to 4.5 min (24 atoms, 128 k-points) on 16 vCPUs, summing to 64 min.", "r²SCAN DFPT permittivity and Born charges with their ground state (12 atoms, 147 k-points, further k-points of its own for the field's response): 38 s on 16 vCPUs (AMD EPYC).", "phonopy, phonon spectrum and thermal properties from given force constants (12 atoms): 5 s on 4 vCPUs (AMD EPYC).", "phonopy, phonon density of states from given force constants (12 atoms): 2 s on 4 vCPUs (AMD EPYC).", "phonopy, phonon dispersion from given force constants (12 atoms): 2 s on 4 vCPUs (AMD EPYC).", "Together these used 17 vCPU-hours."]}}